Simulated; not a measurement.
{"formula": "Mn5FeO12", "space_group": "C2/m", "property": "effective masses", "method": {"name": "r²SCAN+U+rVV10 without spin–orbit coupling or phonons, as the bare bands' conductivity masses, averaged over each edge's carriers at 300 K", "program": "The DFT code and BoltzTraP2 26.3.1"}, "notes": ["The layers lie in the ab plane.", "A carrier's mass is the harmonic mean over directions.", "The distance to the next band is the least at one k-point, among the states within 0.1 eV of the edge.", "A density-of-states mass is that of one band with both spins which would hold as many carriers.", "The moments are held in their order, which a real crystal may have lost at 300 K. Another order, even of nearly the same energy, can halve or double a heavy mass.", "The calculated cell is nearly 3 copies of a smaller one. That folds the bands, so the next band can be the same one, brought from another wavevector.", "These masses can depend strongly on the U, and with the same U two codes differed by a quarter in one of our tests. Real carriers in such a crystal may hop as small polarons, which are left out.", "The remaining notes are on the crystal's structure and ground state.", "In our tests on oxides, the gap in r²SCAN with a U missed measured ones by 0.5 eV on average, and was about as often too wide as too narrow.", "r²SCAN+U+rVV10 can choose the wrong magnetic order, or give one to a crystal that really has none."], "caution": "Some of these results are doubtful; see the notes after them.", "structure": {"cell": {"a": 4.956, "b": 8.557, "c": 8.971, "beta": 79.42}, "sites": [["Mn", "2a", 0, 0, 0], ["Mn", "4g", 0, 0.3333, 0], ["Mn", "4h", 0, 0.1666, 0.5], ["Fe", "2d", 0, 0.5, 0.5], ["O", "4i", 0.1308, 0, 0.607], ["O", "4i", 0.2973, 0, 0.1075], ["O", "8j", 0.2026, 0.1667, 0.8924], ["O", "8j", 0.1306, 0.3349, 0.6073]], "relaxed_in": "r²SCAN+U+rVV10 (U = 1.7 eV on Mn and 2.5 eV on Fe)", "starting_structure": "a calculated one from the Materials Project"}, "values": {"electron_mass_mₑ": 1.6, "electron_masses_by_direction_mₑ": {"at 17° from a": 1.3, "along b": 1.7, "at 17° from the normal to the ab plane": 2.0}, "electron_mass_within_layers_mₑ": 1.5, "electron_density_of_states_mass_mₑ": 1.9, "effective_density_of_conduction_states_at_300_K_per_cm3": 6.4e+19, "distance_to_the_next_conduction_band_of_its_spin_eV": 0.03, "distance_to_the_conduction_bottom_of_the_other_spin_eV": 0.2, "hole_mass_mₑ": 4.6, "hole_masses_by_direction_mₑ": {"at 2° from a": 2.5, "along b": 4.6, "at 2° from the normal to the ab plane": 40}, "hole_mass_within_layers_mₑ": 3.2, "hole_density_of_states_mass_mₑ": 3.7, "effective_density_of_valence_states_at_300_K_per_cm3": 1.8e+20, "distance_to_the_next_valence_band_of_its_spin_eV": 0.33, "distance_to_the_valence_top_of_the_other_spin_eV": 0.17}, "ground_state": {"method": "r²SCAN+U+rVV10", "program": "dft", "energy_above_hull_meV_per_atom": 122, "magnetic_order": "ferromagnetic"}, "notes_on_the_results": {"notes": ["The gap of these bands, 1.77 eV, is well under HSE06's, 2.97, but HSE06 can overstate the gaps of such compounds, so either may be the nearer."], "on_the_method": {"known_error": "We have no test on magnets or on bands as narrow as its holes', whose masses depend strongly on the functional and the U, and whose real carriers often hop as small polarons."}}, "run_times": {"this_property": ["r²SCAN+U+rVV10 single point with band energies, 6 runs (18 atoms, 256 k-points, spin-polarised): from 19 s (bands at 1 k-point) to 48 s (bands at 320 k-points) on 16 vCPUs (AMD EPYC), summing to 3.4 min.", "BoltzTraP2, band interpolation and Boltzmann transport (18 atoms, 10 bands, 605 irreducible k-points): 9 s on 4 vCPUs (Intel Xeon).", "Together these used 55 vCPU-minutes."]}}